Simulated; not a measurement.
{"title": "A matched pair for the selective deposition of TaN: Ta(NMe₂)₅, with AcOH as the inhibitor, on Ru(0001) and on SiO₂", "precursor": "Ta(NMe₂)₅ [pentakis(dimethylamido)tantalum]", "inhibitor": "AcOH [acetic acid]", "co-reactant": "NH₃ [ammonia]", "series": ["Selective deposition: each precursor, after AcOH [acetic acid], on two surfaces. The first is bare Ru(0001), and the second is amorphous SiO₂ with 4.1 OH per nm²", "Selective deposition: Ta(NMe₂)₅ [pentakis(dimethylamido)tantalum], after each inhibitor, on two surfaces. The first is bare Ru(0001), and the second is amorphous SiO₂ with 4.1 OH per nm²"], "method": "Plane-wave PAW DFT, on periodic slabs. Learned potentials quenched any glass and proposed the poses and paths, and r²SCAN+rVV10 refined the lowest, so it gives the structures, bond lengths and charges. The other functionals' energies are single points on those structures, with hybrids only where the slab has a gap. A lower pose or path may exist, and only a few sorts of first reaction were searched. On a layer those were up to three sorts at what is left of the surface, and one attack on the inhibitor.", "known_errors": "Such calculations failed our test of whether they predict a measured selectivity. A kinetic rule, which we fixed beforehand, turned their energies into a call of growth on one surface, on the other, or with no selectivity. It was right for 22 of 50 published cases (44%), where always saying “no selectivity” is right for 25. Of the 25 selective cases it got 6 and had 3 backwards, and it called 9 of the other 25 selective. Where all the functionals agreed it was right for 19 of 38. On 24 further cases it got 11, as does that same guess. This tests the slabs, the energies and that rule together, and says nothing of any one energy's accuracy. The simpler comparisons of rates that are given here weren't tested themselves, and neither they nor the methods' agreement should be read as a forecast of whether or where a film grows. Each surface is one small, ideal patch, which is taken to stay as it is. A rate is that of the most reactive site that was found, however scarce, so a face with few such sites can seem as reactive as one with many. Steps, grain boundaries, dirt, later reactions, the precursor's decomposition in the gas and the growth of nuclei are left out, so a ratio of first steps' rates isn't a film's selectivity. This method's transition states missed our check against measurements: r²SCAN+rVV10 put 18 of 19, mostly of small molecules on silicon and metals, lower against the gas than experiments do, and was off by 0.38 eV on average (76% of their mean size, or 3.7 decades in a rate at 250 °C), and rev-vdW-DF2 by 0.30 eV (59%). A second check judged r²SCAN+rVV10's mean errors by pass marks that we fixed beforehand. Its measurements are mostly of small molecules, and its desorptions mostly of weakly bound ones, near 200 K. The 55 free-energy barriers to desorption from metals were 22% off, mostly too high, which passes, but is no better than guessing one value for all (rev-vdW-DF2 was 30% off, mostly too low, and misses). Without Au and Ag r²SCAN+rVV10's error is 32%, which would miss. The 31 on bare oxides and graphite were 18% off, which passes (rev-vdW-DF2 was 29% off, and misses). The 20 prefactors of desorption were 1.5 decades off, mostly too high, which only just passes, but is no better than guessing one value for all. The 16 free-energy barriers to a first reaction on metals were 26% off, mostly too low, which misses (rev-vdW-DF2 was 26% off, mostly too low, and misses). The 14 free-energy barriers to a layer's decomposition on metals were 51% off, mostly too high, which misses, and is no better than guessing one value for all (rev-vdW-DF2 was 50% off, and misses). The worst was four times too high, in a perfect layer that left its fragments no free site, and 3 more layers gave no value. The 10 chances that a precursor reacts at a collision were 4.2 decades off, too high in 8, which misses, and is no better than guessing one value for all (rev-vdW-DF2 was 4.0 decades off, too high in 8, and misses). About half of those references are our estimates from the dose that saturates a face, whereas the calculation is for its best site. The 12 chances that H₂ or CH₄ reacts at a collision with a metal were 1.6 decades off, too high in 12, which passes (rev-vdW-DF2 was 1.0 decades off, too high in 10, and passes). The 43 full layers' densities were 27% off, which misses. On metals the outcome was right for 42 of 43 molecules that react on heating, and 18 of 27 that leave whole, which misses. Another 5 of its slowest cases hadn't ended. No rate was checked for a precursor of Mo, Ru or Hf, on a native oxide, or for any precursor on a layer. The SiO₂ slab isn't in its lowest form. The values here count from the slab as it was prepared, unless they say otherwise.", "definitions": "Energies are electronic ones, in eV, with no zero-point term. A binding energy, a top and a reaction energy count from the surface and the molecule apart, and are negative where they lie lower. A reaction's top is its highest saddle, or what stands in for one, and its products may lie higher still. Its barrier is that top above the whole molecule's bound state, as it's given. No barrier was searched between that state and the gas or a path's start, so the desorption barrier is taken as the binding's size. A reaction's values are those of the site where its path was followed, and its product may lie lower at another. A table of the fastest reaction's rates takes each method's own fastest at each temperature. But on a layer each reaction's way in from the gas was followed too, and gives the top where it's the harder step. A layer's loss counts from the intact layer, with any co-reactant apart. It's that of one of the better-held molecules, so a weaker one may go sooner, and the last ones later. A method that has no value for it is given r²SCAN+rVV10's in the fates. Those and the uptakes are a freshly dosed layer's, before any co-reactant. A star marks what is bound to the surface, and ·H a molecule or ligand that has taken up a hydrogen.", "rates": {"about": "Rates are by transition-state theory, from each named method's energies on r²SCAN+rVV10's structures, with a value for each temperature. The spread is the range of the methods' logarithms. rev-vdW-DF2 and optB88-vdW are close kin, so their agreement shows little. Gases are ideal, with their translation, rigid rotation, symmetry number and spin. Calculated vibrations are r²SCAN+rVV10's harmonic ones, of the whole molecule and of the surface's light atoms that it engages. A small imaginary one counts as real, and any under 50 cm⁻¹ is raised to that. Estimated vibrations come from a rule of ours, which turns a gas's rigid motions into soft vibrations and is fitted to calculated ones, so their prefactors are only typical ones. On 919 calculated states, most of them outside that fit, it misses the free energy's thermal part by 12% on average (about 13-fold in a rate at 280 °C), and by far more with bulky ligands, so it's shifted to match a like calculated state where there is one. For a bulky precursor that is bonded or reacting on an insulator's layer, that shift instead comes from fits of ours to how tightly its structure is held, made on about 4,000 calculated states. With each face left out in turn, they miss those states' thermal part by 5% on average (about threefold in a rate at 250 °C). They're less sure in the most crowded states, and at a top that is no saddle. On a conductor's layer the same fits are used, and are less sure, since they were made on insulators. They're corrected there by half of their mean miss on the clean face, for that precursor or else for others. Every site is taken to cover 0.2 nm², to match the calculated one, to ignore its neighbours and to trap each molecule that strikes it while it's empty. Desorption follows from that by detailed balance. “At once” marks a constant over kT/h, about 10¹³ s⁻¹, where this theory fails and no spread is given. A reaction's rate is how fast an unreacted site is converted for good, if that were its only reaction. A product can fall back until its by-product leaves, or until a further step uses it up, which is assumed to take a second. Only the time that a site spends unreacted is counted, so a rate can exceed that step's. A layer's group that leaves as a molecule counts as lost only once it's in the gas. An H atom that splits off an arriving molecule on a metal is assumed not to return. The rate includes the wait for a molecule, so it can't exceed the collisions, and methods that all reach that limit may still differ on the barrier. Tunnelling, other conformers and a weakly bound molecule's free gliding are left out, so the spread isn't the whole error. These are single steps on an ideal face, and not rates of growth.", "celsius": [150, 250, 350], "pressures_Pa": {"precursor": 10, "inhibitor": 100, "co-reactant": 100}}, "surfaces": {"Ru(0001)": {"is": "bare Ru(0001)", "work_function_eV": {"r²SCAN+rVV10": 5.15}}, "SiO₂": {"is": "amorphous SiO₂ with 4.1 OH per nm²", "note": "This is one patch of 1.5 nm² of one glass, whose sites differ from each other and from other patches'. It has strained small rings, and hollows about 5 Å deep.", "slab's_band_edges_from_the_vacuum_eV": {"r²SCAN+rVV10": {"highest_filled": -8.15, "lowest_empty": -1.93}, "HSE06-D3(BJ)": {"highest_filled": -9.09, "lowest_empty": -1.75}}}}, "precursor_on_the_clean_surfaces": {"Ru(0001)": {"cell": "1.01 nm², 64 atoms before the gas, 3×3 k-points and 510 eV", "whole_molecule": {"held_by": "4 bonds between its Ta and the face's Ru, 3 bonds between its N and the face's Ru and 1 bond between its C and the face's Ru", "shortest_distances_Å": {"its Ta to the face's Ru": 2.73, "its N to the face's Ru": 2.18, "its C to the face's Ru": 2.44}, "its_most_stretched_bond": "Ta–N, by 14%", "bader_charge_of_the_bound_molecule_e": -0.26, "binding_energy_eV": {"r²SCAN+rVV10": -2.4, "rev-vdW-DF2": -1.68, "optB88-vdW": -1.6, "spread": "0.80 eV (33%)"}, "vibrations": "calculated", "desorption": {"log10_prefactor_per_second_at_250_C": 23.2, "log10_rate_constant_per_second": {"r²SCAN+rVV10": [-5.7, -0.2, 3.5], "rev-vdW-DF2": [2.9, 6.8, 9.4], "optB88-vdW": [3.8, 7.5, 10.0], "spread": [9.5, 7.7, 6.5]}}}, "fastest_reaction_by_r²SCAN+rVV10_at_250_C": {"equation": "Ta(NMe₂)₅ → C₁₀H₂₉N₅Ta* + H*, by C–H scission", "doubts": ["Some of these results are doubtful; see the notes after them."], "sort": "scission of one of its C–H bonds", "lengths_at_its_top_Å": {"C–H, parting": 1.49}, "bader_charge_of_the_gas's_atoms_at_its_end_e": -0.72, "vibrations": "calculated and estimated", "log10_prefactor_per_second_at_250_C": 13.1, "notes_on_the_results": {"doubts": ["Its reaction energy is that of a lower form of the product, to which no way was calculated."]}}, "other_reactions": [{"equation": "Ta(NMe₂)₅ → Ta(NMe₂)₄* + NMe₂*", "doubts": ["Some of these results are doubtful; see the notes after them."], "notes_on_the_results": {"doubts": ["On its path the molecule comes near its periodic image, so the values include that contact."]}}]}, "SiO₂": {"whole_molecule": {"held_by": "2 hydrogen bonds between its N and the face's H", "shortest_distances_Å": {"its N to the face's H": 1.66}, "its_most_stretched_bond": "Ta–N, by 6%", "bader_charge_of_the_bound_molecule_e": 0.17, "binding_energy_eV": {"r²SCAN+rVV10": -1.24, "rev-vdW-DF2": -1.12, "optB88-vdW": -1.49, "HSE06-D3(BJ)": -1.28, "ωB97M-V": -1.2, "spread": "0.37 eV (30%)"}, "vibrations": "calculated", "desorption": {"log10_prefactor_per_second_at_250_C": 19.8, "log10_rate_constant_per_second": {"r²SCAN+rVV10": [5.8, 8.5, 10.3], "rev-vdW-DF2": [7.3, 9.7, 11.3], "optB88-vdW": [2.9, 6.1, 8.3], "HSE06-D3(BJ)": [5.3, 8.1, 10.0], "ωB97M-V": [6.3, 8.9, 10.6], "spread": [4.4, 3.6, 3.0]}}}, "fastest_reaction_by_r²SCAN+rVV10_at_250_C": {"equation": "O–H* + Ta(NMe₂)₅ → O–Ta(NMe₂)₄* + HNMe₂", "doubts": ["Some of these results are doubtful; see the notes after them."], "sort": "exchange of its NMe₂ with the face's O–H", "lengths_at_its_top_Å": {"O–H, parting": 1.13, "H–N, forming": 1.36, "Ta–O, forming": 3.22}, "reaction_energy_with_the_by_product_in_the_gas_eV": {"r²SCAN+rVV10": -1.57, "rev-vdW-DF2": -1.45, "optB88-vdW": -1.75, "HSE06-D3(BJ)": -1.73, "ωB97M-V": -1.64, "spread": "0.30 eV (19%)"}, "vibrations": "calculated", "log10_prefactor_per_second_at_250_C": 12.9, "notes_on_the_results": {"doubts": ["Another proposed path, which might be lower, came to nothing in DFT."]}}}}, "inhibitor_on_the_clean_surfaces": {"Ru(0001)": {"cell": "1.01 nm², 64 atoms before the gas, 3×3 k-points and 540 eV", "whole_molecule": {"held_by": "1 bond between its O and the face's Ru", "shortest_distances_Å": {"its O to the face's Ru": 2.15}, "its_most_stretched_bond": "O–H, by 4%", "bader_charge_of_the_bound_molecule_e": -0.04, "binding_energy_eV": {"r²SCAN+rVV10": -1.11, "rev-vdW-DF2": -0.92, "optB88-vdW": -0.95, "spread": "0.19 eV (17%)"}, "vibrations": "calculated", "desorption": {"log10_prefactor_per_second_at_250_C": 16.7, "log10_rate_constant_per_second": {"r²SCAN+rVV10": [4.2, 6.6, 8.2], "rev-vdW-DF2": [6.4, 8.4, 9.7], "optB88-vdW": [6.1, 8.1, 9.5], "spread": [2.2, 1.8, 1.5]}}}, "fastest_reaction_by_r²SCAN+rVV10_at_250_C": {"equation": "AcOH → OAc* + H*, by O–H scission", "doubts": ["Some of these results are doubtful; see the notes after them."], "sort": "scission of its O–H bond", "lengths_at_its_top_Å": {"O–H, parting": 1.25}, "bader_charge_of_the_gas's_atoms_at_its_end_e": -0.89, "reaction_energy_eV": {"r²SCAN+rVV10": -2.26, "rev-vdW-DF2": -1.93, "optB88-vdW": -1.94, "spread": "0.33 eV (15%)"}, "vibrations": "calculated and estimated", "log10_prefactor_per_second_at_250_C": 12.8, "notes_on_the_results": {"doubts": ["Its reaction energy is that of a lower form of the product, to which no way was calculated."]}}, "other_reactions": [{"equation": "AcOH → C₂H₃O₂* + H*, by C–H scission", "doubts": ["Some of these results are doubtful; see the notes after them."], "r²SCAN+rVV10": {"reaction_energy_eV": -1.68}, "notes_on_the_results": {"doubts": ["Its reaction energy is that of a lower form of the product, to which no way was calculated."]}}]}, "SiO₂": {"whole_molecule": {"held_by": "2 hydrogen bonds between its O and the face's H and 1 hydrogen bond between its H and the face's O", "shortest_distances_Å": {"its O to the face's H": 1.74, "its H to the face's O": 1.82}, "bader_charge_of_the_bound_molecule_e": 0.03, "binding_energy_eV": {"r²SCAN+rVV10": -1.1, "rev-vdW-DF2": -1.05, "optB88-vdW": -1.18, "HSE06-D3(BJ)": -1.12, "ωB97M-V": -1.06, "spread": "0.13 eV (12%)"}, "vibrations": "calculated", "desorption": {"log10_prefactor_per_second_at_250_C": 17.8, "log10_rate_constant_per_second": {"r²SCAN+rVV10": [5.9, 8.2, 9.7], "rev-vdW-DF2": [6.5, 8.7, 10.1], "optB88-vdW": [4.9, 7.4, 9.0], "HSE06-D3(BJ)": [5.7, 8.0, 9.6], "ωB97M-V": [6.4, 8.6, 10.0], "spread": [1.6, 1.3, 1.1]}}}, "fastest_reaction_by_r²SCAN+rVV10_at_250_C": {"equation": "OH* + AcOH → OAc* + H₂O", "sort": "condensation of its O–H with the face's O–H group", "lengths_at_its_top_Å": {"O–H, parting": 1.17, "Si–O, parting": 1.78, "H–O, forming": 1.22, "Si–O, forming": 1.84}, "reaction_energy_with_the_by_product_in_the_gas_eV": {"r²SCAN+rVV10": 0.02, "rev-vdW-DF2": 0.08, "optB88-vdW": -0.01, "HSE06-D3(BJ)": 0.03, "ωB97M-V": -0.02, "spread": "0.10 eV"}, "the_same_with_the_product_settled_to_a_lower_form_which_the_rates_do_not_use_eV": {"r²SCAN+rVV10": -0.14, "rev-vdW-DF2": -0.14, "optB88-vdW": -0.2, "HSE06-D3(BJ)": -0.17, "ωB97M-V": -0.16, "spread": "0.06 eV (43%)"}, "desorption_barrier_of_the_by_product_eV": {"r²SCAN+rVV10": 0.55, "rev-vdW-DF2": 0.53, "optB88-vdW": 0.59, "HSE06-D3(BJ)": 0.54, "ωB97M-V": 0.48, "spread": "0.11 eV (20%)"}, "vibrations": "calculated", "log10_prefactor_per_second_at_250_C": 12.2}, "other_reactions": [{"equation": "AcOH → OAc* + H*, by O–H scission, opening one of the face's Si–O bonds", "doubts": ["Its top is the highest structure on the lowest way through all that DFT's search calculated, and may be no true saddle.", "Some of these results are doubtful; see the notes after them."], "r²SCAN+rVV10": {"reaction_energy_eV": -0.92}, "notes_on_the_results": {"doubts": ["At 250 °C its product mostly falls back.", "Its top has no imaginary vibration among the atoms that were moved, so it's very flat, or needs more of the face to move."]}}]}}, "inhibitor_layers": {"Ru(0001)": {"form": "a layer of C₂H₃O₂ from AcOH, held by O–Ru bonds (AcOH → C₂H₃O₂* + ½ H₂)", "molecules_in_the_cell": 12, "molecules_per_nm2": 7.6, "height_Å": 4.6, "bonds_to_the_face": {"O–Ru": {"for_each_molecule": 2.0, "mean_Å": 2.08}}, "share_of_the_face_hidden_from_above": 0.99, "widest_opening_from_above_Å": 0.4, "widest_opening_with_one_missing_Å": 2.1, "energy_of_adding_the_first_eV": {"r²SCAN+rVV10": -1.55, "rev-vdW-DF2": -1.35, "optB88-vdW": -1.44, "spread": "0.20 eV (13%)"}, "loss_by_heat": {"equation": "C₂H₃O₂* → C₂H₃O* + O*", "doubts": ["An acid's layer on a metal may also decompose by C–H scission, which wasn't searched, and so may go far sooner than this.", "Some of these results are doubtful; see the notes after them."], "reaction_energy_eV": {"r²SCAN+rVV10": 2.07, "rev-vdW-DF2": 2.01, "optB88-vdW": 2.04, "spread": "0.06 eV (3%)"}, "vibrations": "calculated and estimated", "log10_rate_of_crossing_its_top_per_molecule_per_second": {"r²SCAN+rVV10": [-19.1, -12.9, -8.7], "rev-vdW-DF2": [-18.3, -12.3, -8.2], "optB88-vdW": [-19.3, -13.0, -8.8], "spread": [1.0, 0.7, 0.6]}, "notes_on_the_results": {"doubts": ["By r²SCAN+rVV10 at 250 °C its product mostly falls back, so its rate of crossing is an upper limit on its decomposing by this path.", "In C₂H₃O₂* → C₂H₃O* + O* nothing was followed to the gas. Its products lie where the path ended, which may be far above their lowest places. So the molecule may decompose nearly as fast as it crosses that top."]}}, "loss_by_NH₃": {"equation": "C₂H₃O₂* + NH₃ → AcOH + NH₂*", "doubts": ["Some of these results are doubtful; see the notes after them."], "reaction_energy_with_the_by_product_in_the_gas_eV": {"r²SCAN+rVV10": 1.33, "rev-vdW-DF2": 1.1, "optB88-vdW": 1.27, "spread": "0.23 eV (17%)"}, "vibrations": "calculated", "log10_rate_per_molecule_per_second": {"r²SCAN+rVV10": [-8.5, -6.4, -5.1], "rev-vdW-DF2": [-10.0, -7.7, -6.2], "optB88-vdW": [-10.4, -8.1, -6.5], "spread": [1.9, 1.7, 1.4]}, "notes_on_the_results": {"doubts": ["This is of NH₃'s binding. The face has rearranged under the bound molecule, in that 1 of its Ru–O bonds parted. The binding includes that, and no barrier to it was searched for."]}}}, "SiO₂": {"form": "a layer of C₂H₃O₂ from AcOH, held by O–Si bonds, in place of some of the face's OH (AcOH + OH* → C₂H₃O₂* + H₂O)", "molecules_in_the_cell": 5, "molecules_per_nm2": 3.4, "height_Å": 2.2, "bonds_to_the_face": {"O–Si": {"for_each_molecule": 1.0, "mean_Å": 1.65}}, "hydrogen_bonds": {"the face's O–H to its O": {"for_each_molecule": 0.2, "mean_Å": 1.73}}, "share_of_the_face_hidden_from_above": 0.6, "widest_opening_from_above_Å": 4.5, "widest_opening_with_one_missing_Å": 7.0, "face's_protons_left_in_the_cell": {"O–H": 1}, "energy_of_adding_the_first_eV": {"r²SCAN+rVV10": -0.14, "rev-vdW-DF2": -0.14, "optB88-vdW": -0.2, "HSE06-D3(BJ)": -0.17, "ωB97M-V": -0.16, "spread": "0.06 eV (43%)"}, "loss_by_heat": {"equation": "C₂H₃O₂* + H* → AcOH", "doubts": ["Some of these results are doubtful; see the notes after them."], "reaction_energy_with_the_by_product_in_the_gas_eV": {"r²SCAN+rVV10": 1.58, "rev-vdW-DF2": 1.35, "optB88-vdW": 1.54, "HSE06-D3(BJ)": 1.57, "ωB97M-V": 1.6, "spread": "0.25 eV (16%)"}, "vibrations": "calculated", "log10_rate_per_molecule_per_second": {"r²SCAN+rVV10": [0.2, 3.3, 5.2], "rev-vdW-DF2": [2.6, 4.8, 6.3], "optB88-vdW": [0.8, 3.9, 5.8], "HSE06-D3(BJ)": [0.0, 2.8, 4.6], "ωB97M-V": [0.0, 3.3, 5.2], "spread": [2.6, 2.0, 1.7]}, "notes_on_the_results": {"doubts": ["The step C₂H₃O₂* + H* → AcOH uses up a cell's 1 remaining acidic H, so by itself it can take at most 1 of its 5 molecules, and only thins the layer.", "The layer is crowded, in that its weakest molecule gains 0.3 eV less than a lone one in r²SCAN+rVV10. Any one molecule's loss can relieve that, so a fast loss may only thin the layer."]}}, "loss_by_NH₃": {"equation": "C₂H₃O₂* + NH₃ → AcOH + NH₂*", "doubts": ["Some of these results are doubtful; see the notes after them."], "reaction_energy_with_the_by_product_in_the_gas_eV": {"r²SCAN+rVV10": 0.49, "rev-vdW-DF2": 0.46, "optB88-vdW": 0.58, "HSE06-D3(BJ)": 0.49, "ωB97M-V": 0.52, "spread": "0.12 eV (24%)"}, "vibrations": "calculated", "log10_rate_per_molecule_per_second": {"r²SCAN+rVV10": [-2.1, -1.5, -1.1], "rev-vdW-DF2": [-2.5, -1.9, -1.4], "optB88-vdW": [-2.6, -1.9, -1.4], "HSE06-D3(BJ)": [-3.0, -2.2, -1.7], "ωB97M-V": [-3.7, -2.8, -2.2], "spread": [1.6, 1.3, 1.1]}, "notes_on_the_results": {"doubts": ["A stretch of its way has no located saddle, and a higher one may lie there.", "The layer is crowded, in that its weakest molecule gains 0.3 eV less than a lone one in r²SCAN+rVV10. Any one molecule's loss can relieve that, so a fast loss may only thin the layer."]}}}}, "precursor_on_a_full_layer": {"Ru(0001)": {"cell": "1.57 nm², with 184 atoms in the slab and its layer, 2×2 k-points and a cutoff of 540 eV", "whole_molecule": {"held_by": "no bond or hydrogen bond, going by distances", "shortest_distances_Å": {"its H to an inhibitor's H": 2.3}, "height_of_its_Ta_above_the_undisturbed_layer's_highest_heavy_atom_Å": 4.6, "bader_charge_of_the_bound_molecule_e": 0.01, "binding_energy_eV": {"r²SCAN+rVV10": -0.62, "rev-vdW-DF2": -0.54, "optB88-vdW": -0.84, "spread": "0.30 eV (48%)"}, "vibrations": "estimated", "desorption": {"log10_rate_constant_per_second": {"r²SCAN+rVV10": ["at once", "at once", "at once"], "rev-vdW-DF2": ["at once", "at once", "at once"], "optB88-vdW": [10.9, 12.6, "at once"]}}}}, "SiO₂": {"note": "These take the layer as given, though r²SCAN+rVV10 doesn't show it to stay at 150 or 250 or 350 °C.", "whole_molecule": {"held_by": "bonding of its Ta to an inhibitor's O", "shortest_distances_Å": {"its Ta to an inhibitor's O": 2.48}, "height_of_its_Ta_above_the_undisturbed_layer's_highest_heavy_atom_Å": 1.0, "bader_charge_of_the_bound_molecule_e": 0.01, "binding_energy_eV": {"r²SCAN+rVV10": -0.79, "rev-vdW-DF2": -0.59, "optB88-vdW": -1.04, "HSE06-D3(BJ)": -0.7, "ωB97M-V": -0.9, "spread": "0.45 eV (57%)"}, "vibrations": "estimated", "desorption": {"log10_rate_constant_per_second": {"r²SCAN+rVV10": [11.6, "at once", "at once"], "rev-vdW-DF2": ["at once", "at once", "at once"], "optB88-vdW": [8.6, 10.7, 12.2], "HSE06-D3(BJ)": [12.7, "at once", "at once"], "ωB97M-V": [10.2, 12.1, "at once"]}}}, "fastest_reaction_by_r²SCAN+rVV10_at_250_C": {"equation": "O–H* + Ta(NMe₂)₅ → O–Ta(NMe₂)₄* + HNMe₂", "sort": "exchange of its NMe₂ with the face's O–H", "lengths_at_its_top_Å": {"O–H, parting": 2.17, "H–N, forming": 1.01, "Ta–O, forming": 2.58}, "reaction_energy_with_the_by_product_in_the_gas_eV": {"r²SCAN+rVV10": -0.19, "rev-vdW-DF2": 0.06, "optB88-vdW": -0.35, "HSE06-D3(BJ)": -0.03, "ωB97M-V": -0.35, "spread": "0.41 eV (216%)"}, "vibrations": "calculated and estimated", "log10_prefactor_per_second_at_250_C": 11.0, "notes_on_the_results": {"doubts": ["In DFT its products didn't keep the equation's bonds while they lay together on the surface, so only their energy apart is given."]}}}}, "precursor_on_a_layer_with_one_molecule_missing": {"Ru(0001)": {"cell": "1.57 nm², with 177 atoms in the slab and its layer, 2×2 k-points and a cutoff of 540 eV", "whole_molecule": {"held_by": "no bond or hydrogen bond, going by distances", "shortest_distances_Å": {"its H to an inhibitor's H": 2.27}, "height_of_its_Ta_above_the_undisturbed_layer's_highest_heavy_atom_Å": 4.4, "bader_charge_of_the_bound_molecule_e": 0.01, "binding_energy_eV": {"r²SCAN+rVV10": -0.62, "rev-vdW-DF2": -0.52, "optB88-vdW": -0.81, "spread": "0.29 eV (47%)"}, "vibrations": "estimated", "desorption": {"log10_rate_constant_per_second": {"r²SCAN+rVV10": ["at once", "at once", "at once"], "rev-vdW-DF2": ["at once", "at once", "at once"], "optB88-vdW": [11.3, 12.9, "at once"]}}}, "fastest_reaction_by_r²SCAN+rVV10_at_250_C": {"equation": "Ta(NMe₂)₅ → C₁₀H₂₉N₅Ta* + H*, by C–H scission", "doubts": ["Some of these results are doubtful; see the notes after them."], "sort": "scission of one of its C–H bonds", "lengths_at_its_top_Å": {"C–H, parting": 1.73}, "reaction_energy_eV": {"r²SCAN+rVV10": 0.2, "rev-vdW-DF2": 0.35, "optB88-vdW": 0.08, "spread": "0.27 eV (135%)"}, "vibrations": "estimated", "log10_prefactor_per_second_at_250_C": 11.8, "notes_on_the_results": {"doubts": ["Its product has a TaC₁₀H₂₉N₅ with no bond to the face or the layer. Whether that would stay wasn't calculated."]}}}, "SiO₂": {"note": "These take the layer as given, though r²SCAN+rVV10 doesn't show it to stay at 150 or 250 or 350 °C.", "whole_molecule": {"held_by": "no bond or hydrogen bond, going by distances", "shortest_distances_Å": {"its H to the face's Si": 2.98}, "height_of_its_Ta_above_the_undisturbed_layer's_highest_heavy_atom_Å": 0.9, "bader_charge_of_the_bound_molecule_e": 0.03, "binding_energy_eV": {"r²SCAN+rVV10": -0.81, "rev-vdW-DF2": -0.72, "optB88-vdW": -1.13, "HSE06-D3(BJ)": -0.89, "ωB97M-V": -0.9, "spread": "0.41 eV (51%)"}, "vibrations": "estimated", "desorption": {"log10_prefactor_per_second_at_250_C": 19.6, "log10_rate_constant_per_second": {"r²SCAN+rVV10": [11.3, 12.9, "at once"], "rev-vdW-DF2": [12.4, "at once", "at once"], "optB88-vdW": [7.5, 9.9, 11.4], "HSE06-D3(BJ)": [10.4, 12.2, "at once"], "ωB97M-V": [10.2, 12.0, "at once"], "spread": [4.9, null, null]}}}, "other_reactions": [{"equation": "[C₂H₃O₂]* + Ta(NMe₂)₅ → NMe₂* + [C₂H₃O₂]Ta(NMe₂)₄, where the inhibitor's group is in square brackets", "doubts": ["Some of these results are doubtful; see the notes after them."], "r²SCAN+rVV10": {"reaction_energy_with_the_by_product_in_the_gas_eV": -0.79}, "notes_on_the_results": {"doubts": ["Its saddle wasn't followed down to the reactants and the products.", "The surface without what leaves was built afresh from the undisturbed layer, which gave a lower form than the search's own. No path to that form was searched."]}}]}}, "comparison": {"about": "These are calculated steps on ideal slabs, and no forecast of whether or where a film grows, even where the methods agree. A rule that we built on such steps called 22 of 50 published cases of selective deposition rightly (44%), where always saying “no selectivity” gets 25. What follows comes from the same states as the rates above. The precursor's uptake is how often an empty site gains it for at least a second. Where the bound molecule stays that long, every collision is assumed to count, less any that a calculated saddle before that state turns back. Otherwise it's the collisions times the chance of its likeliest reaction that leaves its central atom there. It has a range where a product can fall back or carry that atom off, or where the whole molecule, if it ignored its neighbours, would fill most sites but leaves within a second, as the further step that uses that state up takes a second or no time. Where r²SCAN+rVV10 has a by-product leave within that second, its calculated exit is the further step, and gives no range. By our own criterion the inhibitor stays where a lone molecule takes the layer's form within 100 s at 100 Pa, and then can't return to the gas within a second. A form that loses an H to a metal, or an acidic one to a bare metallic nitride's N or a metal's adsorbed O (whose hop to the metal is assumed), stays instead unless it's over 0.2 eV uphill in free energy, with that H adsorbed or gone as H₂ at 0.1 Pa, and always where we lack the H's energy. The layer is then taken to be complete, unless heat removes one of its molecules, or takes one over the top of a scission on a metal (other than a β hydrogen's), within a second, which may only thin it, and the precursor then has no rate. Nor has it where a form that wouldn't last crosses such a top, or loses one of two fragments other than H, sooner than it returns to the gas. Otherwise, where no form stays the surface is taken to be clean, though a few molecules may still break there, and where only another form does, whose layer wasn't calculated, the precursor has no rate. A layer is full by our own cut-off on what a further molecule gains, and a missing molecule's site is as it was before the inhibitor came. Further bonds, cross-links and reactions of a molecule's leftover ligands are left out, and only a few sorts of loss were searched. A form that has given off a by-product is assumed not to return, though on a hydroxylated oxide it might, by taking a neighbouring OH's proton.", "the_inhibitor's_fate": {"Ru(0001)": {"note": "These leave out a possible way of decomposing, which wasn't searched.", "r²SCAN+rVV10": ["stays", "stays", "stays"], "rev-vdW-DF2": ["stays", "stays", "stays"], "optB88-vdW": ["stays", "stays", "stays"]}, "SiO₂": {"r²SCAN+rVV10": ["is thinned by heat", "is thinned by heat", "is thinned by heat"], "rev-vdW-DF2": ["is thinned by heat", "is thinned by heat", "is thinned by heat"], "optB88-vdW": ["is thinned by heat", "is thinned by heat", "is thinned by heat"], "HSE06-D3(BJ)": ["stays", "is thinned by heat", "is thinned by heat"], "ωB97M-V": ["is thinned by heat", "is thinned by heat", "is thinned by heat"]}}, "log10_of_the_precursor's_uptake_on_Ru(0001)_over_that_on_SiO₂": {"without the inhibitor": {"r²SCAN+rVV10": [0.0, 0.0, 0.0], "rev-vdW-DF2": [0.0, 0.0, 0.0], "optB88-vdW": [0.0, 0.0, 0.0], "spread": [0.0, 0.0, 0.0]}}, "at_250_C": {"the inhibitor": "By r²SCAN+rVV10, on Ru(0001) the inhibitor stays, and on SiO₂ it is thinned by heat. On Ru(0001) the layer may decompose far sooner than calculated, by a scission that wasn't searched. On SiO₂ heat removes a better-held molecule of the layer in about 10^-3 s (C₂H₃O₂* + H* → AcOH, +1.6 eV), but that uses up the acidic H, and so only thins it. What that leaves can differ from the calculated gap. On SiO₂ NH₃ removes a better-held molecule of the layer in very roughly 10^2 s (C₂H₃O₂* + NH₃ → AcOH + NH₂*, +0.5 eV), which may only thin it, as it's crowded. What that leaves can differ from the calculated gap.", "without the inhibitor": "By r²SCAN+rVV10, on Ru(0001) the precursor binds by 2.4 eV and stays, and is assumed to be taken up at every collision, which is an upper limit, as any barrier on its way in is left out. On SiO₂ the precursor is taken up by reacting (O–H* + Ta(NMe₂)₅ → O–Ta(NMe₂)₄* + HNMe₂), at about 10^4 s⁻¹. Its calculated uptake is within tenfold on the two by all 3 methods. It's over 1 s⁻¹ on both by all 3 methods."}}}